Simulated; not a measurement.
{"material": "amorphous SiO₂/largely crystalline HfO₂ with an oxide layer of 50% In and 50% Sc", "family": "dipole layers between amorphous silica and largely crystalline hafnia", "design": {"dopant": "In", "codopant": "Sc", "share": 50}, "added_cations_1e14_per_cm2": {"In": 3.63, "Sc": 3.63}, "method": "Learned potentials made this structure. NEP89 quenched the two films, and PET-MAD relaxed them, and then, with every mass set to 25 u, melted the middle of the stack at 5000 K, held it at 3200 K for 4.5 ps, cooled it to 1400 K in 9 ps and then to 100 K, and relaxed it. r²SCAN at 500 eV (PAW, Γ point, dipole correction) then relaxed it for up to 12 steps, towards 0.12 eV/Å. Atoms tagged 0 stayed where the potentials put them, and those tagged 2 moved as one body. The undoped stacks' and crystalline oxides' values were calculated beforehand in the DFT code, with the same PAW files. A threshold shift is the vacuum step of a blank, which is the same stack with a layer of HfO₂, less this stack's.", "check_against_measurements": "This method missed its check: for six elements, differences between mean shifts were 0.32 V off, where 0.25 was allowed and predicting no change gives 0.44. That supports a large change's direction, and not its size. The other quantities are unchecked. No measured shift was compared for In. Measured with Sc alone, in other stacks: −0.05 V for a whole film of its oxide, with fixed charge taken out (Adachi et al., ECS Transactions 11(4), 157, 2007).", "limits": "There is no silicon channel, gate metal or fixed charge, and the layer was put at the interface by hand. The potentials have no explicit long-range electrostatics. PET-MAD's energies favour large dipoles more than r²SCAN's do, so it probably exaggerates differences between layers. The slab's free faces can set its gap. The melt's height is fixed by an assumed volume for each oxide, which the added thickness mostly repeats.", "note": "This is one small glass. Its step scatters from glass to glass by 0.6 to 1.2 V, depending on the layer, so only the mean of many is a prediction. A state's shares are as the DFT code divides it among the atoms, and another division would give other shares.", "zero_of_the_shifts": "The blank only adds HfO₂ to HfO₂, which should shift nothing, yet its vacuum step lies 0.26 ± 0.05 V from that of the stack with no layer, for an unknown cause. So the zero of these shifts is unsure by about that much, and those from the blank were mostly more negative than the measured ones. This layer's mean shift is negative from the blank and positive from the stack with no layer, so the calculation doesn't show which way it moves a threshold.", "threshold_shift_of_all_cells_V": {"mean": -0.08, "standard_error": 0.066, "cells": 127, "mean_from_the_stack_with_no_layer": 0.192}, "r2SCAN": {"vacuum_step_hafnia_less_silica_eV": -1.425, "slab_gap_eV": 3.172, "highest_filled_state_shares": {"O": 0.95, "Si": 0.0, "Hf": 0.05, "Sc": 0.0, "In": 0.0}, "lowest_empty_state_shares": {"O": 0.54, "Si": 0.03, "Hf": 0.07, "Sc": 0.04, "In": 0.33}, "threshold_shift_V": 0.059, "largest_force_left_eV_per_angstrom": 0.086, "dopants": {"In": {"effective_coordination_number": 4.24, "oxygen_bond_angstrom": 2.088, "share_of_its_oxygens_on_Si": 0.62, "share_of_its_oxygens_on_Hf": 0.5}, "Sc": {"effective_coordination_number": 4.34, "oxygen_bond_angstrom": 2.038, "share_of_its_oxygens_on_Si": 0.31, "share_of_its_oxygens_on_Hf": 0.69}}, "Si_O_Si_bridges": 40, "oxygens_on_one_Si": 16, "O_O_bonds": 0}, "structure_from_the_learned_potentials": {"cell_angstrom": [10.5, 10.5, 29.0], "elements": "O O O O O Si Si O Si Si Si Si O O O O O O Si O O O Si O Si Si O Si Si O O O O O O Si O O O O Si O O O O Si Si Si O O O Si Si Si O O O O O O O Si O O O Si O O Si Si O O Hf O O O Hf Hf O O O O Hf O O Hf O O Hf O Hf O O O Hf O O O O O Hf Hf O O O O O O O Hf O O O O O O O Hf Hf Hf Hf O O O O O Hf O O Hf Hf O O Hf Hf O O Hf Hf O Hf Hf O O Sc O In In O O O O In O O O O Sc Sc O O Sc In O", "tags": "00011101110100101100001110110011101000110001010010101100001001111000111112211211212111211122221112222112222221121112112221112222221211211211122111111111111111111111", "positions_angstrom": [[0.65, 7.372, 8.771], [7.923, 1.244, 9.0], [8.606, 9.774, 5.987], [5.007, 10.165, 15.449], [3.092, 9.417, 10.317], [7.366, 7.183, 10.146], [7.054, 9.508, 6.43], [7.282, 6.105, 11.389], [8.132, 2.847, 9.376], [7.327, 5.413, 12.847], [3.577, 5.791, 7.362], [4.705, 1.03, 16.224], [9.646, 9.429, 8.294], [1.666, 3.479, 5.435], [8.896, 7.735, 10.229], [0.365, 2.667, 7.533], [2.844, 5.236, 13.244], [4.266, 5.654, 11.081], [6.63, 6.561, 7.165], [2.725, 1.775, 7.056], [2.504, 6.864, 6.763], [7.392, 6.573, 8.61], [2.379, 1.075, 13.008], [1.563, 0.731, 11.626], [7.413, 9.724, 13.283], [6.426, 0.661, 8.737], [5.511, 0.916, 10.076], [9.434, 3.294, 12.121], [10.016, 9.482, 6.726], [9.395, 3.806, 5.662], [9.308, 3.183, 10.462], [0.222, 4.263, 12.625], [5.237, 1.154, 17.805], [0.58, 0.2, 6.543], [5.252, 2.649, 12.121], [1.262, 1.297, 7.546], [8.175, 3.65, 7.975], [7.003, 2.709, 5.736], [6.75, 3.286, 10.086], [3.202, 4.443, 16.22], [0.353, 3.848, 6.386], [1.536, 0.612, 8.975], [5.041, 6.431, 7.454], [4.218, 3.314, 9.746], [3.737, 4.37, 6.616], [4.28, 5.926, 12.678], [5.783, 1.675, 6.045], [3.136, 2.977, 6.051], [8.191, 6.14, 14.005], [4.432, 2.27, 5.318], [3.321, 7.217, 16.023], [7.929, 3.869, 6.389], [3.394, 4.654, 10.103], [1.746, 10.247, 10.316], [6.676, 9.743, 8.002], [6.801, 7.912, 6.26], [5.627, 1.62, 7.68], [6.175, 0.134, 5.603], [4.312, 7.542, 13.015], [0.434, 5.36, 7.003], [0.163, 8.031, 6.31], [10.113, 8.416, 9.472], [0.451, 9.278, 10.576], [7.561, 0.569, 14.251], [8.652, 9.382, 12.345], [0.928, 6.899, 7.216], [2.892, 5.455, 8.793], [7.207, 5.324, 6.278], [5.404, 2.535, 10.547], [1.838, 4.077, 12.531], [2.28, 2.676, 13.24], [2.117, 4.157, 10.95], [10.105, 2.225, 18.012], [1.419, 0.039, 21.669], [10.164, 8.144, 23.679], [6.654, 6.505, 19.915], [6.578, 7.69, 18.137], [3.167, 1.456, 22.152], [10.334, 6.871, 16.162], [10.08, 1.253, 19.921], [6.668, 0.086, 23.624], [5.347, 2.208, 15.342], [10.165, 6.704, 22.156], [4.877, 6.293, 17.985], [6.026, 3.989, 17.326], [8.296, 5.269, 19.584], [4.915, 7.819, 21.865], [1.544, 9.092, 17.686], [1.533, 10.384, 19.57], [8.394, 6.524, 17.937], [4.916, 9.292, 23.254], [8.427, 5.29, 21.67], [3.166, 0.086, 23.625], [8.413, 7.816, 21.868], [2.655, 2.996, 17.518], [3.236, 1.061, 20.018], [3.086, 1.302, 16.308], [6.662, 8.145, 23.682], [4.916, 2.57, 21.862], [6.667, 5.335, 23.625], [4.916, 4.041, 23.253], [10.313, 7.437, 18.215], [4.889, 8.898, 17.961], [10.169, 5.335, 23.629], [3.166, 5.337, 23.627], [3.167, 8.146, 23.68], [8.427, 0.039, 21.67], [1.418, 5.289, 21.67], [10.168, 0.084, 23.627], [8.462, 7.47, 15.447], [8.674, 3.586, 18.51], [8.416, 2.567, 21.867], [6.774, 9.175, 19.591], [1.584, 6.469, 18.027], [1.444, 1.321, 18.163], [1.415, 7.817, 21.869], [6.593, 3.946, 19.937], [3.247, 7.652, 18.32], [3.164, 6.706, 22.154], [6.664, 6.706, 22.156], [1.416, 9.291, 23.255], [6.387, 6.928, 16.099], [3.663, 3.645, 19.033], [0.826, 3.729, 17.385], [4.921, 0.043, 21.669], [10.168, 2.894, 23.677], [8.416, 9.29, 23.254], [6.664, 2.896, 23.678], [1.419, 2.567, 21.865], [1.418, 4.04, 23.254], [8.4, 10.324, 19.602], [3.168, 2.895, 23.679], [10.059, 9.184, 19.321], [4.844, 5.074, 19.627], [6.665, 1.457, 22.154], [9.981, 6.4, 19.931], [9.592, 9.262, 14.995], [8.419, 4.041, 23.254], [4.875, 10.352, 19.526], [6.61, 1.187, 20.032], [6.783, 2.592, 18.485], [10.167, 1.454, 22.153], [4.917, 5.292, 21.668], [3.44, 6.534, 20.022], [5.117, 5.208, 16.204], [6.164, 8.201, 10.323], [4.727, 9.128, 11.403], [1.35, 10.482, 16.162], [7.008, 8.512, 14.278], [8.012, 8.882, 17.106], [5.68, 5.345, 13.407], [3.124, 9.128, 19.735], [4.967, 8.187, 14.997], [8.201, 1.085, 17.937], [8.041, 3.961, 12.679], [6.115, 10.165, 12.458], [9.667, 1.874, 12.765], [8.45, 0.075, 16.001], [1.737, 5.924, 16.146], [1.45, 0.218, 14.09], [3.821, 0.443, 13.0], [5.584, 1.365, 13.538], [10.159, 10.45, 13.051], [10.124, 1.181, 16.271]]}, "structure_after_r2SCAN": {"cell_angstrom": [10.5, 10.5, 29.0], "elements": "O O O O O Si Si O Si Si Si Si O O O O O O Si O O O Si O Si Si O Si Si O O O O O O Si O O O O Si O O O O Si Si Si O O O Si Si Si O O O O O O O Si O O O Si O O Si Si O O Hf O O O Hf Hf O O O O Hf O O Hf O O Hf O Hf O O O Hf O O O O O Hf Hf O O O O O O O Hf O O O O O O O Hf Hf Hf Hf O O O O O Hf O O Hf Hf O O Hf Hf O O Hf Hf O Hf Hf O O Sc O In In O O O O In O O O O Sc Sc O O Sc In O", "tags": "00011101110100101100001110110011101000110001010010101100001001111000111112211211212111211122221112222112222221121112112221112222221211211211122111111111111111111111", "positions_angstrom": [[0.65, 7.372, 8.771], [7.923, 1.244, 9.0], [8.606, 9.774, 5.987], [5.031, 10.238, 15.467], [2.999, 9.356, 10.302], [7.392, 7.146, 10.14], [7.054, 9.508, 6.43], [7.205, 6.045, 11.342], [8.069, 2.852, 9.366], [7.175, 5.344, 12.794], [3.577, 5.791, 7.362], [4.525, 1.096, 16.155], [9.646, 9.429, 8.294], [1.666, 3.479, 5.435], [8.932, 7.663, 10.246], [0.365, 2.667, 7.533], [2.69, 5.255, 13.19], [4.183, 5.589, 11.047], [6.63, 6.561, 7.165], [2.725, 1.775, 7.056], [2.504, 6.864, 6.763], [7.392, 6.573, 8.61], [2.174, 1.139, 13.056], [1.604, 0.818, 11.566], [7.146, 9.757, 13.118], [6.426, 0.661, 8.737], [5.477, 0.893, 10.046], [9.321, 3.308, 12.096], [10.016, 9.482, 6.726], [9.395, 3.806, 5.662], [9.22, 3.228, 10.448], [0.06, 4.347, 12.563], [4.959, 1.193, 17.754], [0.58, 0.2, 6.543], [5.071, 2.651, 12.042], [1.262, 1.297, 7.546], [8.175, 3.65, 7.975], [7.003, 2.709, 5.736], [6.658, 3.262, 10.041], [2.942, 4.523, 16.112], [0.353, 3.848, 6.386], [1.536, 0.612, 8.975], [5.041, 6.431, 7.454], [4.114, 3.255, 9.663], [3.737, 4.37, 6.616], [4.143, 5.883, 12.632], [5.783, 1.675, 6.045], [3.136, 2.977, 6.051], [8.012, 6.09, 13.944], [4.432, 2.27, 5.318], [3.074, 7.333, 15.835], [7.929, 3.869, 6.389], [3.311, 4.588, 10.078], [1.707, 10.271, 10.327], [6.676, 9.743, 8.002], [6.801, 7.912, 6.26], [5.627, 1.62, 7.68], [6.175, 0.134, 5.603], [4.174, 7.499, 12.921], [0.434, 5.36, 7.003], [0.163, 8.031, 6.31], [10.108, 8.412, 9.476], [0.385, 9.323, 10.605], [7.357, 0.613, 14.052], [8.334, 9.53, 12.086], [0.928, 6.899, 7.216], [2.892, 5.455, 8.793], [7.207, 5.324, 6.278], [5.306, 2.503, 10.481], [1.667, 4.103, 12.494], [2.019, 2.738, 13.292], [2.023, 4.113, 10.924], [9.835, 2.201, 17.842], [1.166, -0.011, 21.503], [9.91, 8.094, 23.513], [6.402, 6.466, 19.731], [6.317, 7.68, 17.991], [2.913, 1.406, 21.986], [10.118, 6.912, 16.002], [9.825, 1.226, 19.746], [6.414, 0.036, 23.458], [5.225, 2.307, 15.352], [9.911, 6.654, 21.989], [4.595, 6.331, 17.817], [5.571, 4.056, 17.454], [8.037, 5.243, 19.417], [4.662, 7.769, 21.699], [1.303, 9.102, 17.559], [1.282, 10.374, 19.413], [8.145, 6.497, 17.755], [4.662, 9.242, 23.088], [8.173, 5.241, 21.504], [2.912, 0.037, 23.459], [8.159, 7.767, 21.702], [2.371, 3.044, 17.384], [2.978, 1.037, 19.855], [2.9, 1.336, 16.164], [6.408, 8.095, 23.516], [4.662, 2.52, 21.696], [6.414, 5.285, 23.458], [4.663, 3.992, 23.086], [10.065, 7.409, 18.07], [4.634, 8.903, 17.834], [9.915, 5.286, 23.463], [2.913, 5.287, 23.461], [2.913, 8.097, 23.514], [8.174, -0.011, 21.504], [1.165, 5.239, 21.504], [9.915, 0.035, 23.461], [8.239, 7.48, 15.324], [8.384, 3.576, 18.309], [8.163, 2.518, 21.701], [6.533, 9.142, 19.442], [1.347, 6.474, 17.837], [1.199, 1.317, 17.996], [1.162, 7.767, 21.702], [6.363, 3.894, 19.871], [2.992, 7.649, 18.198], [2.911, 6.657, 21.988], [6.41, 6.656, 21.989], [1.163, 9.242, 23.088], [6.131, 6.936, 15.951], [3.24, 3.696, 18.966], [0.532, 3.702, 17.244], [4.667, -0.007, 21.503], [9.914, 2.845, 23.51], [8.163, 9.241, 23.088], [6.411, 2.846, 23.512], [1.165, 2.518, 21.699], [1.165, 3.991, 23.088], [8.148, 10.291, 19.431], [2.915, 2.845, 23.513], [9.802, 9.144, 19.177], [4.595, 5.022, 19.426], [6.412, 1.408, 21.988], [9.73, 6.349, 19.76], [9.287, 9.243, 14.786], [8.166, 3.991, 23.088], [4.612, 10.328, 19.389], [6.382, 1.152, 19.888], [6.528, 2.578, 18.399], [9.914, 1.404, 21.986], [4.664, 5.242, 21.502], [3.204, 6.503, 19.86], [4.868, 5.2, 16.093], [6.227, 8.212, 10.29], [4.65, 8.911, 11.266], [1.149, 10.519, 16.055], [6.808, 8.52, 14.116], [7.777, 8.873, 16.966], [5.533, 5.287, 13.347], [2.86, 9.107, 19.613], [4.768, 8.282, 14.894], [7.921, 1.064, 17.775], [7.885, 3.885, 12.662], [5.747, 10.145, 12.437], [9.64, 1.894, 12.714], [8.155, 0.064, 15.844], [1.53, 6.039, 15.925], [1.166, 0.2, 13.989], [3.61, 0.585, 13.334], [5.404, 1.428, 13.513], [9.906, 10.406, 12.922], [9.86, 1.119, 16.137]]}, "run_times": ["melt and quench of 2 cells with the learned potential PET-MAD, 64 runs (164 atoms): 2,557 to 7,213 s each on 4 vCPUs (AMD EPYC, Intel Xeon).", "r²SCAN relaxation, 128 runs (164 atoms): 101 to 719 s each on 16 vCPUs (AMD EPYC, Intel Xeon).", "HSE06 single point, 4 runs (164 atoms): 594 to 761 s each on 16 vCPUs (AMD EPYC, Intel Xeon)."]}